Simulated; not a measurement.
{"formula": "Sr7CaN3", "space_group": "P3m1", "property": "plasma frequency and Fermi velocity", "method": {"name": "r²SCAN+rVV10", "program": "The DFT code and BoltzTraP2 26.3.1", "known_error": "In our tests on 28 metals, its plasma frequencies missed the measured ones by 13% in the median and were mostly too high, most of all in the magnets Fe and FeSn, at 1.7 and 2.6 times the measured."}, "notes": ["BoltzTraP2 interpolated the bands from 88 irreducible k-points. The sums over the Fermi surface are at 300 K, without spin–orbit coupling. The plasma frequency is Drude's, unscreened. All electrons are taken to have one mean free path λ, which isn't calculated. Correlations that make electrons heavier are left out.", "These are the figures of the magnetic order that is given, and can change much with that order."], "caution": "The crystal's structure or ground state is in some doubt; see the notes after the results.", "structure": {"cell": {"a": 7.711, "c": 6.765}, "sites": [["Sr", "1a", 0, 0, 0], ["Sr", "3d", 0.4893, 0.5107, 0.0107], ["Sr", "3d", 0.8433, 0.1567, 0.5799], ["Ca", "1b", "1/3", "2/3", 0.6117], ["N", "3d", 0.1699, 0.8301, 0.7936]], "relaxed_in": "r²SCAN+rVV10", "starting_structure": "a calculated one from the Alexandria database"}, "values": {"plasma_frequency_eV": 1.51, "rms_fermi_velocity_1e5_m_per_s": 3.22, "resistivity_times_mean_free_path_1e-16_ohm_m2": 72.8, "lowest_plasma_frequency_eV": 1.22, "highest_plasma_frequency_eV": 1.64, "resistivity_times_mean_free_path_along_best_axis_1e-16_ohm_m2": 62.8, "resistivity_times_mean_free_path_along_worst_axis_1e-16_ohm_m2": 106, "spin_polarisation_of_current_percent": 25}, "ground_state": {"method": "r²SCAN+rVV10", "program": "dft", "energy_above_hull_meV_per_atom": 40, "magnetic_order": "ferromagnetic", "kind_of_order_is_decided_in_this_method": false}, "notes_on_the_results": {"notes": ["The plasma frequency is 1.64 eV in the ab plane and 1.22 along c, with a root mean square of 1.51.", "The resistivity times λ is 62.8 × 10⁻¹⁶ Ω m² in the ab plane and 106 along c, with a harmonic mean of 72.8.", "The mean plasma frequency is 1.20 eV for the majority spin and 0.92 eV for the minority spin, which add in squares. In these sums the two spins have 0.14 and 0.13 states per eV and atom, with root-mean-square velocities of 3.56 and 2.81 × 10⁵ m/s. With one relaxation time, the current's spin polarisation is 25%, in favour of the majority spin.", "The remaining notes are on the crystal's structure and ground state.", "The magnetic order is undecided, since no order with opposed spins was tried. DFT often gives a metal weak moments that the real one lacks, so this one's may not be real."]}, "run_times": {"this_property": ["r²SCAN+rVV10 single point with band energies, 3 runs (11 atoms, 384 k-points, spin-polarised): from 50 s (bands at 37 k-points) to 92 s (bands at 320 k-points) on 16 vCPUs (AMD EPYC), summing to 3.4 min.", "BoltzTraP2, band interpolation and Boltzmann transport, 2 runs (11 atoms, 7 bands): 2 s (37 irreducible k-points) and 2 s (88 irreducible k-points) on 4 vCPUs (Intel Xeon).", "Together these used 54 vCPU-minutes."]}}